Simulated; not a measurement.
{"formula": "NbIrSi", "space_group": "P2_1/m", "property": "relaxed structure and formation energy", "method": {"name": "r²SCAN", "program": "dft", "known_error": "On alloys and other crystals with few anions or none in our tests, it missed measured formation enthalpies by 0.05 eV per atom and volumes by 1.5% on average. Its competing phases and elements may have used any of our builds. Put on one zero, their energies agreed within 0.13 meV per atom in nine of ten, but about one magnetic run in fifty ended in another state."}, "notes": ["A learned potential took the relaxation's first steps, and DFT finished it. No distortion of lower symmetry was looked for, except any that an order of spins or orbitals brings, so the crystal may be unstable against one.", "The values with spin–orbit coupling rest on a further run, with no atom moved. All the others leave it out.", "The hull is built from a list of measured and predicted phases of these elements, in the same method. Most of those were relaxed by a learned potential and then loosely by DFT, which in a few left the potential's cell as it was.", "In our tests the cohesive energies of 22 transition metals missed by 0.4 eV per atom on average, and a compound carries its elements' errors in proportion.", "The states at the Fermi level are averaged over about 0.1 eV.", "A label such as Nb1 counts that element's sites, in the structure's order.", "The formation energy is relative to bcc Nb, fcc Ir and diamond Si."], "structure": {"cell": {"a": 6.412, "b": 3.8, "c": 10.969, "beta": 90.63}, "sites": [["Nb", "2e", 0.0181, 0.25, 0.2092], ["Nb", "2e", 0.529, 0.25, 0.1159], ["Nb", "2e", 0.6504, 0.25, 0.4234], ["Ir", "2e", 0.0172, 0.25, 0.5923], ["Ir", "2e", 0.1461, 0.25, 0.9587], ["Ir", "2e", 0.6373, 0.25, 0.7073], ["Si", "2e", 0.2361, 0.25, 0.4148], ["Si", "2e", 0.2738, 0.25, 0.7507], ["Si", "2e", 0.7644, 0.25, 0.9159]], "relaxed_in": "r²SCAN", "before_relaxation": {"source": "a calculated one from the Alexandria database", "space_group": "P2_1/m", "cell": {"a": 6.447, "b": 3.829, "c": 11.024, "beta": 90.63}, "sites": [["Nb", "2e", 0.0183, 0.25, 0.2101], ["Nb", "2e", 0.5298, 0.25, 0.1164], ["Nb", "2e", 0.6523, 0.25, 0.4224], ["Ir", "2e", 0.0173, 0.25, 0.5917], ["Ir", "2e", 0.1471, 0.25, 0.9597], ["Ir", "2e", 0.6373, 0.25, 0.7071], ["Si", "2e", 0.2383, 0.25, 0.4146], ["Si", "2e", 0.2732, 0.25, 0.7511], ["Si", "2e", 0.764, 0.25, 0.9156]]}}, "values": {"formation_energy_eV_per_atom": -0.883, "energy_above_hull_meV_per_atom": 50, "cohesive_energy_eV_per_atom": 6.96, "band_gap_eV": 0.0, "states_at_fermi_level_per_eV_per_atom": 0.4, "unenhanced_sommerfeld_coefficient_mJ_per_K2_per_mol_of_atoms": 0.93, "density_g_per_cm3": 11.68, "volume_Å3_per_atom": 14.85, "magnetic_order": "none", "formation_energy_with_spin_orbit_eV_per_atom": -0.875, "band_gap_with_spin_orbit_eV": 0.0, "states_at_fermi_level_with_spin_orbit_per_eV_per_atom": 0.38, "dimensions_of_bonding": 3, "is_polar": false, "nearest_neighbours_Å": {"Ir–Si": 2.38, "Nb–Si": 2.64}, "neighbours": {"Nb1": "5 Si (1 at 2.64, 2 at 2.71 and 2 at 2.73 Å), 7 Ir at 2.84 to 3.05 Å and 3 Nb (1 at 3.29, 1 at 3.35 and 1 at 3.44 Å)", "Nb2": "5 Si (1 at 2.68, 2 at 2.69 and 2 at 2.70 Å), 5 Ir (2 at 2.92, 2 at 2.94 and 1 at 2.98 Å) and 5 Nb at 3.19 to 3.45 Å", "Nb3": "5 Si (1 at 2.66, 2 at 2.69 and 2 at 2.74 Å), 6 Ir at 2.86 to 3.12 Å and 4 Nb (2 at 3.20, 1 at 3.35 and 1 at 3.45 Å)", "Ir1": "4 Si (1 at 2.38, 1 at 2.41 and 2 at 2.50 Å), 3 Ir (1 at 2.76 and 2 at 2.78 Å) and 5 Nb (2 at 2.86, 2 at 2.90 and 1 at 2.98 Å) [distorted cuboctahedron]", "Ir2": "4 Si (2 at 2.41, 1 at 2.43 and 1 at 2.49 Å), 2 Ir at 2.82 Å and 6 Nb at 2.84 to 2.98 Å [distorted cuboctahedron]", "Ir3": "4 Si (1 at 2.38, 1 at 2.42 and 2 at 2.47 Å), 1 Ir at 2.76 Å and 7 Nb at 2.92 to 3.12 Å", "Si1": "5 Ir (1 at 2.41, 2 at 2.47 and 2 at 2.50 Å) and 4 Nb (1 at 2.64, 1 at 2.66 and 2 at 2.69 Å)", "Si2": "3 Ir (2 at 2.38 and 1 at 2.43 Å) and 6 Nb (2 at 2.70, 2 at 2.71 and 2 at 2.74 Å)", "Si3": "4 Ir (2 at 2.41, 1 at 2.42 and 1 at 2.49 Å) and 5 Nb (1 at 2.68, 2 at 2.69 and 2 at 2.73 Å)"}, "shortest_distances_of_other_pairs_Å": {"Si–Si": 3.61}, "lowest_mixture_of_other_formulas": [{"formula": "Nb5Si3", "space_group": "I4/mcm", "share_of_atoms": 0.444, "formation_energy_eV_per_atom": -0.738, "structure_is_from": "the Materials Project"}, {"formula": "IrSi", "space_group": "Pnma", "share_of_atoms": 0.333, "formation_energy_eV_per_atom": -0.731, "structure_is_from": "the Materials Project"}, {"formula": "NbIr3", "space_group": "P6_3/mmc", "share_of_atoms": 0.222, "formation_energy_eV_per_atom": -0.687, "structure_is_by_analogy": true}], "energy_above_that_mixture_meV_per_atom": -159}, "measured": ["Measured on NbSiIr (Pnma): volume 14.76 Å³/atom (diffraction)."], "notes_on_the_results": {"notes": ["The crystal lies 50 meV per atom above another structure of this formula, a measured one (COD 7222610) in space group Pnma. That structure has a formation energy of −0.933 eV per atom and 14.8 Å³ per atom, and is listed with 12 atoms in its primitive cell. On its own mesh of k-points, that structure's gap is zero in r²SCAN.", "The NbIr₃ in the mixture lies 9 meV per atom below a measured form, which is in space group Pm-3m (COD 1538111).", "No lower state came from starting with parallel or opposed spins."]}, "run_times": {"relaxation_and_ground_state": ["The learned potential PET-MAD, first guess at the structure, which DFT may not use (18 atoms): 17 s on 4 vCPUs (Intel Xeon).", "r²SCAN single point (18 atoms, 36 k-points, spin-polarised): 29 s on 4 vCPUs (Intel Xeon).", "r²SCAN single point, 10 runs (18 atoms): from 4 s (120 k-points, light settings) to 23 s (120 k-points, spin-polarised, light settings) on 16 vCPUs, summing to 2.1 min.", "r²SCAN relaxation (18 atoms, 150 k-points, 5 steps): 33 s on 16 vCPUs (Intel Xeon).", "r²SCAN single point with band energies (18 atoms, 180 k-points, bands at 232 k-points): 10 s on 16 vCPUs (AMD EPYC).", "r²SCAN single point with density of states (18 atoms, 72 k-points, 576-point k-mesh for the density of states): 29 s on 16 vCPUs (Intel Xeon).", "r²SCAN+SOC single point with density of states (18 atoms, 72 k-points, 576-point k-mesh for the density of states): 29 s on 16 vCPUs (AMD EPYC).", "Together these used 63 vCPU-minutes."]}}